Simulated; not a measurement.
{"formula": "EuAuIn4", "space_group": "Cmcm", "property": "altermagnetism and spin splitting", "method": {"name": "r²SCAN", "program": "dft", "known_error": "Its classing of a given order agreed with a second analysis for all 137 antiferromagnets in our tests, so it is as sure as the calculated order and structure."}, "notes": ["These values belong to the calculated collinear order, which may well not be the real one, and another order would have others.", "The values leave out spin–orbit coupling.", "The remaining notes are on the crystal's structure and ground state.", "r²SCAN puts Eu's filled 4f levels too high, which narrows the gap of a compound of divalent Eu or closes it, and its volume can be 5% too small.", "r²SCAN can choose the wrong magnetic order in a metal."], "values": {"is_altermagnet": false, "largest_spin_moment_within_a_sphere_μB": 6.87}, "structure": {"cell": {"a": 4.609, "b": 17.122, "c": 7.577}, "sites": [["Eu", "4c", 0, 0.3758, 0.25], ["Au", "4c", 0, 0.7252, 0.25], ["In", "4a", 0, 0, 0], ["In", "4c", 0, 0.5632, 0.25], ["In", "8f", 0, 0.1792, 0.0485]], "relaxed_in": "r²SCAN", "starting_structure": "a measured one from the Crystallography Open Database"}, "ground_state": {"method": "r²SCAN", "program": "dft", "energy_above_hull_meV_per_atom": 0, "magnetic_order": "antiferromagnetic"}, "notes_on_the_results": {"notes": ["In the calculated order, spins are opposed in all of the Eu–Eu pairs at 4.61 Å and in half at 5.70 Å. The real crystal's pattern can be another.", "It isn't an altermagnet, since a translation takes one spin's atoms to the other's, which makes the two spins' bands the same at every k-point. None of the orders that were searched is one."]}}